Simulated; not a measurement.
{"formula": "C8H16N2O6S", "space_group": "C2/c", "property": "spin–orbit splittings at the band edges", "method": {"name": "r²SCAN with spin–orbit coupling", "program": "dft", "known_error": "In our tests on 11 semiconductors with no atom heavier than tellurium, r²SCAN's split-off energies were typically 5% under the measured ones (in Carrier and Wei, arXiv:cond-mat/0403409), while its gaps are usually too narrow, and its spin splittings have had only one test against measurement (Sakano et al., arXiv:1205.3005)."}, "notes": ["The bands, and so the gap, were made self-consistent with spin–orbit coupling, with no atom moved.", "The crystal has an inversion, which with time reversal keeps every level twofold, so no band's spins are split.", "Coordinates of k are in the reciprocal axes of the conventional cell.", "The remaining notes are on the crystal's structure and ground state.", "In a crystal of molecules, the gap in r²SCAN+rVV10 was typically 35 to 45% narrower than by G₀W₀ in our tests."], "values": {"r²SCAN_gap_without_the_coupling_eV": 3.48, "r²SCAN_gap_with_the_coupling_eV": 3.48, "valence_top_at": "zone-boundary point k = (0, 1, 0)", "conduction_bottom_at": "zone-boundary point k = (0, 1, 0)", "valence_spin_splitting_meV": 0, "valence_spin_splitting_coefficient_α_eV_Å": 0, "conduction_spin_splitting_meV": 0, "conduction_spin_splitting_coefficient_α_eV_Å": 0}, "structure": {"cell": {"a": 11.13, "b": 11.698, "c": 10.062, "beta": 121.01}, "sites": [["C", "8f", 0.0428, 0.0013, 0.3313], ["C", "8f", 0.0422, 0.4827, 0.9635], ["C", "8f", 0.0741, 0.11, 0.3929], ["C", "8f", 0.1518, 0.146, 0.5575], ["H", "8f", 0.0266, 0.4729, 0.6615], ["H", "8f", 0.0368, 0.3105, 0.0055], ["H", "8f", 0.0777, 0.0753, 0.9018], ["H", "8f", 0.122, 0.4535, 0.4856], ["H", "8f", 0.1676, 0.3477, 0.9753], ["H", "8f", 0.1797, 0.3795, 0.1485], ["H", "8f", 0.2114, 0.3072, 0.7654], ["H", "8f", 0.2357, 0.0748, 0.1459], ["O", "8f", 0.1331, 0.2478, 0.5858], ["O", "8f", 0.231, 0.0747, 0.6591], ["O", "8f", 0.2487, 0.3445, 0.8673], ["N", "8f", 0.1122, 0.3721, 0.0285], ["S", "4e", 0, 0.2119, 0.25]], "relaxed_in": "r²SCAN+rVV10", "starting_structure": "a measured one from the Crystallography Open Database"}, "ground_state": {"method": "r²SCAN+rVV10", "program": "dft", "energy_above_hull_meV_per_atom": 104, "magnetic_order": "none"}, "notes_on_the_results": {"notes": ["Without the coupling, neither edge is a threefold level that lies clear of the other bands, so no split-off energy is given."]}, "run_times": {"this_property": ["r²SCAN single point, 2 runs (66 atoms): 8 s (16 k-points) and 11 s (75 k-points) on 16 vCPUs (Intel Xeon).", "r²SCAN single point with band energies, 2 runs (66 atoms, 16 k-points): 10 s (bands at 25 k-points) and 21 s (bands at 60 k-points) on 16 vCPUs (Intel Xeon).", "r²SCAN+SOC single point with band energies (66 atoms, 16 k-points, with a search for the band edges over many further k-points): 19 s on 16 vCPUs (Intel Xeon).", "Together these used 18 vCPU-minutes."]}}